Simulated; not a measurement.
{"formula": "NiRhZnGa", "space_group": "Pmmm", "property": "relaxed structure and formation energy", "method": {"name": "r²SCAN", "program": "dft", "known_error": "On alloys and other crystals with few anions or none in our tests, it missed measured formation enthalpies by 0.05 eV per atom and volumes by 1.5% on average. Its competing phases and elements may have used any of our builds. Put on one zero, their energies agreed within 0.13 meV per atom in nine of ten, but about one magnetic run in fifty ended in another state."}, "notes": ["The hull is built from a list of measured and predicted phases of these elements, in the same method. Most of those were relaxed by a learned potential and then loosely by DFT, which in a few left the potential's cell as it was.", "In our tests the cohesive energies of 22 transition metals missed by 0.4 eV per atom on average, and a compound carries its elements' errors in proportion.", "The states at the Fermi level are averaged over about 0.1 eV.", "Our list of phases has no other structure of this formula, so none was compared."], "structure": {"cell": {"a": 3.175, "b": 3.978, "c": 4.012}, "sites": [["Ni", "1a", 0, 0, 0], ["Rh", "1g", 0, 0.5, 0.5], ["Zn", "1f", 0.5, 0.5, 0], ["Ga", "1d", 0.5, 0, 0.5]], "relaxed_in": "r²SCAN", "before_relaxation": {"source": "a calculated one from the Alexandria database", "space_group": "Pmmm", "cell": {"a": 3.264, "b": 3.997, "c": 4.045}, "sites": [["Ni", "1a", 0, 0, 0], ["Rh", "1g", 0, 0.5, 0.5], ["Zn", "1f", 0.5, 0.5, 0], ["Ga", "1d", 0.5, 0, 0.5]]}}, "values": {"formation_energy_eV_per_atom": -0.485, "energy_above_hull_meV_per_atom": 30, "cohesive_energy_eV_per_atom": 4.09, "band_gap_eV": 0.0, "states_at_fermi_level_per_eV_per_atom": 0.24, "unenhanced_sommerfeld_coefficient_mJ_per_K2_per_mol_of_atoms": 0.57, "density_g_per_cm3": 9.72, "volume_Å3_per_atom": 12.67, "magnetic_order": "none", "dimensions_of_bonding": 3, "is_polar": false, "nearest_neighbours_Å": {"Ni–Zn": 2.54, "Rh–Ga": 2.54}, "neighbours": {"Ni": "4 Zn at 2.54 Å, 4 Ga at 2.56 Å and 4 Rh at 2.82 Å", "Rh": "4 Ga at 2.54 Å, 4 Zn at 2.56 Å and 4 Ni at 2.82 Å", "Zn": "4 Ni at 2.54 Å, 4 Rh at 2.56 Å and 4 Ga at 2.82 Å", "Ga": "4 Rh at 2.54 Å, 4 Ni at 2.56 Å and 4 Zn at 2.82 Å"}, "shortest_distances_of_other_pairs_Å": {"Ni–Ni": 3.18, "Rh–Rh": 3.18, "Zn–Zn": 3.18, "Ga–Ga": 3.18}, "lowest_mixture_of_other_formulas": [{"formula": "Rh4ZnGa3", "space_group": "R-3m", "share_of_atoms": 0.5, "formation_energy_eV_per_atom": -0.732, "structure_is_by_analogy": true}, {"formula": "Ni6Zn5Ga", "space_group": "P2/m", "share_of_atoms": 0.438, "formation_energy_eV_per_atom": -0.286, "structure_is_from": "Alexandria"}, {"formula": "Ni3ZnGa3", "space_group": "Ia-3d", "share_of_atoms": 0.035, "formation_energy_eV_per_atom": -0.393, "structure_is_from": "the Materials Project"}, {"formula": "Ni13Ga9", "space_group": "C2/m", "share_of_atoms": 0.027, "formation_energy_eV_per_atom": -0.376, "structure_is_from": "the Materials Project"}], "energy_above_that_mixture_meV_per_atom": 30}, "notes_on_the_results": {"notes": ["DFT reaches this structure both by itself and after a learned potential has taken the relaxation's first steps. No distortion of lower symmetry was looked for, except any that an order of spins or orbitals brings, so the crystal may be unstable against one.", "The formation energy is relative to ferromagnetic fcc Ni, fcc Rh, hcp Zn and α-Ga.", "No lower state came from starting with parallel or opposed spins. The first, coarse run had moments, which died in the relaxation.", "Its electrons could fill whole bands, but these overlap the next by at least 1.48 eV."]}, "run_times": {"relaxation_and_ground_state": ["The learned potential PET-OMat, first guess at the structure, which DFT may not use (4 atoms): 14 s on 4 vCPUs (Intel Xeon).", "r²SCAN single point, 15 runs: from 6 s (4 atoms, 630 k-points, light settings) to 17 s (8 atoms, 336 k-points, spin-polarised, light settings) on 4 vCPUs (AMD EPYC), summing to 2.6 min.", "r²SCAN relaxation, 3 runs (4 atoms): from 10 s (756 k-points, spin-polarised, 7 steps) to 12 s (3,960 k-points, 5 steps) on 16 vCPUs (AMD EPYC), summing to 34 s.", "r²SCAN relaxation (4 atoms, 256 k-points, 5 steps): 10 s on 4 vCPUs (AMD EPYC).", "r²SCAN single point with band energies (4 atoms, 882 k-points, bands at 654 k-points): 15 s on 4 vCPUs (AMD EPYC).", "Together these used 22 vCPU-minutes."]}}